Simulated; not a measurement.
{"formula": "Lu2O3", "space_group": "Ia-3", "property": "relaxed structure and ground state", "method": {"name": "LAK", "program": "VASP 6.6.1", "in_general": "The crystal is relaxed with density functional theory in VASP, a plane-wave PAW code, using LAK, a meta-GGA functional, with spin. DFT starts from a learned potential's guess (PET-MAD or PET-OMat) where that lies near the starting structure, and from the starting structure too where the guess goes far. A few collinear magnetic orders are tried wherever a moment survives, and the relaxation keeps the starting symmetry unless such an order lowers it. All this is at 0 K, for perfectly ordered crystals, without zero-point energy, spin–orbit coupling, a Hubbard U or long-range dispersion forces. VASP gives the energies, forces and stresses, and our own optimiser moves the atoms and the cell, with the stress corrected for the finite cutoff."}, "values": {"volume_Å3_per_atom": 14.38, "density_g_per_cm3": 9.19, "formation_energy_eV_per_atom": -3.828, "band_gap_eV": 4.11, "least_direct_gap_eV": 4.11, "magnetic_order": "none"}, "structure": {"cell": {"a": 10.477}, "sites": [["Lu", "8a", 0, 0, 0], ["Lu", "24d", 0.2828, 0, 0.25], ["O", "48e", 0.0975, 0.1414, 0.6301]], "relaxed_in": "LAK", "starting_structure": "a published one from the Crystallography Open Database, whose coordinates are uncertain", "before_relaxation": {"space_group": "Ia-3", "cell": {"a": 10.396}, "sites": [["Lu", "8a", 0, 0, 0], ["Lu", "24d", 0.28, 0, 0.25], ["O", "48e", 0.105, 0.135, 0.63]]}}, "measured": ["Measured at an unlisted temperature: a = 10.396 Å (Bommer, Zeitschrift für anorganische und allgemeine Chemie 241, 273, 1939; COD 1537844). Cells that old were often given in kX units, and so may be 0.2% too short. The relaxed volume is 2.4% larger. Only the cell is compared, since that entry's coordinates are uncertain."], "notes_on_the_results": {"notes": ["Relaxed Lu₂O₃: space group Ia-3, 40 atoms in the primitive cell, 14.38 Å³ per atom, 9.19 g/cm³", "Neighbours: Lu1 has 6 O at 2.26 Å [LuO₆ octahedron, angles 80 to 100°]. Lu2 has 6 O (2 at 2.21, 2 at 2.25 and 2 at 2.31 Å). O has 4 Lu at 2.21 to 2.31 Å. The shortest Lu–Lu distance is 3.47 Å.", "Formation energy: −3.828 eV per atom, from hcp Lu (space group P6_3/mmc, ferromagnetic in LAK, unlike the real metal) and O₂ molecules.", "Magnetism: no moments survive from a start with parallel spins.", "Band gap (LAK): 4.11 eV, direct, at Γ."]}, "run_times": {"this_calculation": ["The learned potential PET-MAD, first guess at the structure, which DFT may not use (40 atoms): 10 s on 4 vCPUs (Intel Xeon).", "VASP, LAK single point (40 atoms, 2×2×2 k-mesh, spin-polarised, light settings): 29 min on 4 vCPUs (AMD EPYC).", "VASP, LAK single point (40 atoms, 32 k-points): 14 min on 16 vCPUs (AMD EPYC).", "The learned potential PET-OMat, finite-difference Hessian to precondition DFT's relaxation, 2 runs (40 atoms): 8 to 9 s each on 4 vCPUs (Intel Xeon).", "VASP, LAK relaxation, 2 runs (40 atoms): 42 min (2×2×2 k-mesh, 5 steps) and 70 min (32 k-points, 8 steps) on 16 vCPUs (AMD EPYC).", "VASP, LAK single point with band energies (40 atoms, 3×3×3 k-mesh, bands at 27 k-points): 25 min on 16 vCPUs (AMD EPYC).", "Together these used 42 vCPU-hours."]}}